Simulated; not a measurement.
{"material": "SrZr₀.₂₅Ge₀.₇₅O₃/K₀.₅Ag₀.₅TaO₃ on K₀.₅Ag₀.₅TaO₃(001)", "family": "junctions of perovskite oxides", "design": {"substrate": "K0.5Ag0.5TaO3", "face": "001", "first": "SrZr0.25Ge0.75O3", "second": "K0.5Ag0.5TaO3"}, "junction": "SrZr₀.₂₅Ge₀.₇₅O₃/K₀.₅Ag₀.₅TaO₃ on K₀.₅Ag₀.₅TaO₃(001)", "structure": "perovskite", "substrate": "K₀.₅Ag₀.₅TaO₃", "face": "(001)", "method": {"program": "dft", "version": "0.2.0 for most permittivities and relaxations of superlattices", "settings": "PAW at 520 eV. Each layer is relaxed in r²SCAN as a strained bulk crystal. Its band edges are those of a dielectric-dependent hybrid, which is PBE0 with its share of exact exchange set once to the inverse of the layer's electronic permittivity in r²SCAN. r²SCAN adds the shifts from a finer k-mesh and from spin–orbit coupling. The potentials at the atoms of an r²SCAN superlattice line up the two layers, whose middles are held while the interfaces relax, and the barriers are the mean of its two interfaces'."}, "check_against_measurements": {"summary": "The barrier for holes was compared with five measured junctions (Schafranek et al., 2011; Treske et al., 2015; Baniecki et al., 2017; Kim et al., 2019; Hoffmann et al., 2026), which are too few for a verdict. Two of the five are photoemission values that their authors think 0.3 and 0.4 eV too small, and two more junctions were left out since laboratories disagree. Its mean error was 0.58 eV in a value, more than the measured values' mean size of 0.34 eV, and 0.43 eV in a change between two junctions, which beats predicting no change (0.73 eV) only through one of the five. Two barriers calculated as 1.1 eV were measured as 0.16 and 0.30 eV, and one calculated as −0.54 eV as 0.15 eV. HSE06, which hadn't been chosen beforehand, did better on the same five, with 0.37 eV in a value and 0.16 eV in a change. The barrier for electrons did worse than predicting no change, with a mean error of 1.2 eV on six junctions, whose values were derived from valence offsets and gaps, or from tunnelling fits that their authors call underestimates (Kim et al., 2017 and 2019; Cho et al., 2021). Alloys and the gaps are unchecked.", "properties": {"barrier for holes": {"bar": "missed, with too few cases, an error in a change of 0.43 eV, against a bar of 0.35 and 0.73 for predicting no change, and an error in a value of 0.58 eV, against a bar of 0.17", "least_change_taken_as_resolved": "0.75 eV"}}, "failed": {"barrier for electrons": "an error in a change of 0.83 eV, against a bar of 0.13 and 0.27 for predicting no change"}}, "warnings": "An alloy is one small ordered cell, the interfaces are undoped, and the atoms don't vibrate. Whether a layer could be grown, or would relax its strain, separate or take another structure, is untested. Each bulk layer keeps a centre of inversion, so a ferroelectric is calculated unpolarised. The superlattice's free planes can polarise. In five junctions with a titanate, barring their moves in the plane changed the r²SCAN line-up by up to 0.05 eV. Relaxed in the DFT code's r²SCAN, eleven alloys' lattice constants lay from 0.1% below to 0.8% above the interpolated ones, so an alloy's strains can be out by that much. Two B cations in equal amounts are in rock-salt order, whose gap may be far from a random alloy's. The layers share an AO plane at one interface and a BO₂ plane at the other, and the barriers are the mean of the two. Those planes leave no charge even where the cations' valences differ, so any electron gas is left out.", "definitions": "The barrier for electrons is the second layer's conduction edge less the first's, and that for holes is the first's valence edge less the second's. Of the four methods, the last is the result, and the only one that the check against measurements speaks of. The substrate only sets the lattice in the plane. Strain is positive under tension, against a lattice that in an alloy is interpolated linearly between calculated ones.", "barriers_from_the_first_layer_into_the_second_eV": {"r²SCAN": {"electrons": -0.562, "holes": 0.242}, "HSE06": {"electrons": -0.536, "holes": 0.13}, "dielectric-dependent hybrid": {"electrons": -0.654, "holes": -0.172}, "that hybrid with spin–orbit coupling": {"electrons": -0.798, "holes": -0.18}}, "calculated_alignment": "straddling (type I)", "layers": [{"material": "SrZr₀.₂₅Ge₀.₇₅O₃", "is_an_ordered_model_of_an_alloy": true, "strains_along_the_cell_vectors_in_the_plane_percent": [2.02, 2.02], "principal_strains_in_the_plane_percent": [2.02, 2.02], "strain_along_the_growth_percent": -0.86, "mean_bonds_A": {"Zr–O": 2.067, "Ge–O": 1.929}, "mean_B_O_B_angles_degrees": {"in the plane": 174.9, "across the plane": 172.1}, "electronic_permittivity_r2scan": 4.18, "share_of_exact_exchange": 0.239, "orbitals_of_the_edges_r2scan": {"valence": {"O 2p": 0.999}, "conduction": {"O 2s": 0.184, "O 2p": 0.241, "Zr 5s": 0.033, "Zr 4d": 0.009, "Ge 4s": 0.506, "Sr 5s": 0.018}}, "gap_eV": {"r²SCAN": 2.879, "HSE06": 3.936, "dielectric-dependent hybrid": 4.561, "that hybrid with spin–orbit coupling": 4.562}, "structure_before_relaxing_A": {"symbols": ["O", "O", "O", "O", "O", "O", "O", "O", "O", "O", "O", "O", "Zr", "Ge", "Ge", "Ge", "Sr", "Sr", "Sr", "Sr"], "cell": [[5.598, 0.0, 0.0], [0.0, 5.598, 0.0], [0.0, 0.0, 7.666321]], "positions": [[1.25955, 1.53945, -0.191678], [4.05855, 1.25955, 0.191678], [1.53945, 4.33845, -0.191678], [4.33845, 4.05855, 0.191678], [0.279872, 0.0, 1.91658], [2.519128, 2.799, 1.91658], [1.25955, 1.53945, 4.024838], [4.05855, 1.25955, 3.641483], [1.53945, 4.33845, 4.024838], [4.33845, 4.05855, 3.641483], [-0.279872, 0.0, 5.749741], [3.078872, 2.799, 5.749741], [0.0, 0.0, 0.0], [2.799, 2.799, 0.0], [0.0, 0.0, 3.83316], [2.799, 2.799, 3.83316], [2.799, 0.0, 1.91658], [0.0, 2.799, 1.91658], [2.799, 0.0, 5.749741], [0.0, 2.799, 5.749741]]}, "structure_after_relaxing_A": {"symbols": ["O", "O", "O", "O", "O", "O", "O", "O", "O", "O", "O", "O", "Zr", "Ge", "Ge", "Ge", "Sr", "Sr", "Sr", "Sr"], "cell": [[5.598, 0.0, 0.0], [0.0, 5.598, 0.0], [-0.005512, -2.2e-05, 7.692024]], "positions": [[1.462725, 1.469556, 7.609587], [4.127363, 1.467181, 0.083019], [1.465125, 4.130797, 7.609006], [4.129763, 4.128422, 0.082437], [0.116308, -0.000409, 2.040561], [2.651711, 2.799644, 1.975611], [1.398891, 1.401542, 3.938319], [4.193613, 1.401594, 3.753005], [1.398875, 4.196384, 3.939019], [4.193597, 4.196435, 3.753705], [5.47618, 0.000386, 5.651464], [2.940777, 2.798334, 5.716413], [-0.0, -0.0, 0.0], [2.799, 2.799, 0.0], [-0.002756, -1.1e-05, 3.846012], [2.796244, 2.798989, 3.846012], [2.793032, -0.000257, 2.006789], [0.00503, 2.79891, 2.007457], [2.799456, 0.000235, 5.685236], [-0.010542, 2.799068, 5.684567]]}}, {"material": "K₀.₅Ag₀.₅TaO₃", "is_an_ordered_model_of_an_alloy": true, "strains_along_the_cell_vectors_in_the_plane_percent": [0.0, 0.0], "principal_strains_in_the_plane_percent": [0.0, 0.0], "strain_along_the_growth_percent": 0.54, "mean_bonds_A": {"Ta–O": 1.983}, "mean_B_O_B_angles_degrees": {"in the plane": 179.8, "across the plane": 179.8}, "electronic_permittivity_r2scan": 5.31, "share_of_exact_exchange": 0.188, "orbitals_of_the_edges_r2scan": {"valence": {"O 2p": 0.82, "Ag 4d": 0.178}, "conduction": {"Ta 5d": 1.0}}, "gap_eV": {"r²SCAN": 2.558, "HSE06": 3.53, "dielectric-dependent hybrid": 3.735, "that hybrid with spin–orbit coupling": 3.584}, "structure_before_relaxing_A": {"symbols": ["O", "O", "O", "O", "O", "O", "O", "O", "O", "O", "O", "O", "Ta", "Ta", "Ta", "Ta", "K", "Ag", "K", "Ag"], "cell": [[5.598, 0.0, 0.0], [0.0, 5.598, 0.0], [0.0, 0.0, 7.917]], "positions": [[1.25955, 1.53945, -0.197919], [4.05855, 1.25955, 0.197919], [1.53945, 4.33845, -0.197919], [4.33845, 4.05855, 0.197919], [0.279908, 0.0, 1.97925], [2.519092, 2.799, 1.97925], [1.25955, 1.53945, 4.156419], [4.05855, 1.25955, 3.760581], [1.53945, 4.33845, 4.156419], [4.33845, 4.05855, 3.760581], [-0.279908, 0.0, 5.93775], [3.078908, 2.799, 5.93775], [0.0, 0.0, 0.0], [2.799, 2.799, 0.0], [0.0, 0.0, 3.9585], [2.799, 2.799, 3.9585], [2.799, 0.0, 1.97925], [0.0, 2.799, 1.97925], [2.799, 0.0, 5.93775], [0.0, 2.799, 5.93775]]}, "structure_after_relaxing_A": {"symbols": ["O", "O", "O", "O", "O", "O", "O", "O", "O", "O", "O", "O", "Ta", "Ta", "Ta", "Ta", "K", "Ag", "K", "Ag"], "cell": [[5.598, 0.0, 0.0], [0.0, 5.598, 0.0], [0.0, 0.0, 7.959881]], "positions": [[1.400765, 1.398228, 7.957234], [4.196732, 1.397726, -3.3e-05], [1.401268, 4.200274, 7.959914], [4.197235, 4.199772, 0.002647], [0.00146, 0.002152, 1.98997], [2.796919, 2.797313, 1.98997], [1.400765, 1.398228, 3.982587], [4.196732, 1.397726, 3.979973], [1.401268, 4.200274, 3.979908], [4.197235, 4.199772, 3.977294], [5.59654, -0.002152, 5.969911], [2.801081, 2.800687, 5.969911], [-0.0, -0.0, -0.0], [2.799, 2.799, 0.0], [-0.0, -0.0, 3.979941], [2.799, 2.799, 3.979941], [2.79897, -4.2e-05, 1.98997], [1.6e-05, 2.798903, 1.98997], [2.79903, 4.2e-05, 5.969911], [-1.6e-05, 2.799097, 5.969911]]}}], "superlattice": {"thicknesses_A": {"K₀.₅Ag₀.₅TaO₃": 21.9, "SrZr₀.₂₅Ge₀.₇₅O₃": 25.0}, "atoms_held": [1, 3, 6, 8, 11, 14, 17, 20, 23, 26, 29, 31, 34, 36, 39, 42, 45, 48, 51, 53, 56, 59, 63, 66, 70, 73, 76, 79, 82, 85, 89, 92, 95, 98, 102, 105, 108, 111, 115, 118], "structure_before_relaxing_A": {"symbols": ["O", "O", "O", "O", "O", "O", "O", "O", "O", "O", "O", "O", "O", "O", "O", "O", "O", "O", "O", "O", "O", "O", "O", "O", "O", "O", "O", "O", "O", "O", "O", "O", "O", "Ta", "Ta", "Ta", "Ta", "Ta", "Ta", "Ta", "Ta", "Ta", "Ta", "Ta", "K", "K", "K", "Ag", "Ag", "Ag", "K", "K", "Ag", "Ag", "Ag", "O", "O", "O", "O", "O", "O", "O", "O", "O", "O", "O", "O", "O", "O", "O", "O", "O", "O", "O", "O", "O", "O", "O", "O", "O", "O", "O", "O", "O", "O", "O", "O", "O", "O", "O", "O", "O", "O", "O", "Zr", "Zr", "Zr", "Ge", "Ge", "Ge", "Ge", "Ge", "Ge", "Ge", "Ge", "Ge", "Ge", "Sr", "Sr", "Sr", "Sr", "Sr", "Sr", "Sr", "Sr", "Sr", "Sr", "Sr", "Sr", "Sr"], "cell": [[5.598, 0.0, 0.0], [0.0, 5.598, 0.0], [-0.017914, -7.2e-05, 46.888751]], "positions": [[1.382851, 1.398156, 46.886104], [1.400765, 1.398228, 7.957234], [1.400765, 1.398228, 15.917115], [4.196732, 1.397726, 7.959848], [4.196732, 1.397726, 15.919729], [1.401268, 4.200274, 3.3e-05], [1.401268, 4.200274, 7.959914], [1.401268, 4.200274, 15.919795], [4.197235, 4.199772, 7.962528], [4.197235, 4.199772, 15.922409], [0.00146, 0.002152, 1.98997], [0.00146, 0.002152, 9.949851], [0.00146, 0.002152, 17.909732], [2.796919, 2.797313, 1.98997], [2.796919, 2.797313, 9.949851], [2.796919, 2.797313, 17.909732], [1.400765, 1.398228, 3.982587], [1.400765, 1.398228, 11.942468], [1.400765, 1.398228, 19.902349], [4.196732, 1.397726, 3.979973], [4.196732, 1.397726, 11.939854], [4.196732, 1.397726, 19.899735], [1.401268, 4.200274, 3.979908], [1.401268, 4.200274, 11.939789], [1.401268, 4.200274, 19.89967], [4.197235, 4.199772, 3.977294], [4.197235, 4.199772, 11.937175], [4.197235, 4.199772, 19.897056], [-0.00146, 5.595848, 5.969911], [-0.00146, 5.595848, 13.929792], [2.801081, 2.800687, 5.969911], [2.801081, 2.800687, 13.929792], [2.801081, 2.800687, 21.889673], [-0.0, -0.0, -0.0], [-0.0, -0.0, 7.959881], [-0.0, -0.0, 15.919762], [2.799, 2.799, 7.959881], [2.799, 2.799, 15.919762], [-0.0, -0.0, 3.979941], [-0.0, -0.0, 11.939822], [-0.0, -0.0, 19.899703], [2.799, 2.799, 3.979941], [2.799, 2.799, 11.939822], [2.799, 2.799, 19.899703], [2.79897, 5.597958, 1.98997], [2.79897, 5.597958, 9.949851], [2.79897, 5.597958, 17.909732], [1.6e-05, 2.798903, 1.98997], [1.6e-05, 2.798903, 9.949851], [1.6e-05, 2.798903, 17.909732], [2.79903, 4.2e-05, 5.969911], [2.79903, 4.2e-05, 13.929792], [-1.6e-05, 2.799097, 5.969911], [-1.6e-05, 2.799097, 13.929792], [-1.6e-05, 2.799097, 21.889673], [1.466859, 1.469573, 23.730242], [1.461347, 1.469551, 31.422266], [1.455835, 1.469529, 39.11429], [4.125985, 1.467176, 23.895698], [4.120473, 1.467154, 31.587722], [4.114961, 1.467132, 39.279746], [4.127363, 1.467181, 0.083019], [1.469259, 4.130814, 23.729661], [1.463747, 4.130792, 31.421685], [1.458235, 4.13077, 39.113709], [4.128385, 4.128417, 23.895116], [4.122873, 4.128395, 31.58714], [4.117361, 4.128373, 39.279164], [4.129763, 4.128422, 0.082437], [0.11493, 5.597586, 25.85324], [0.109418, 5.597564, 33.545264], [0.103906, 5.597542, 41.237288], [2.650333, 2.799639, 25.78829], [2.644821, 2.799617, 33.480314], [2.639309, 2.799595, 41.172338], [1.397513, 1.401537, 27.750998], [1.392001, 1.401515, 35.443022], [1.386489, 1.401493, 43.135046], [4.192235, 1.401589, 27.565684], [4.186723, 1.401567, 35.257708], [4.181211, 1.401545, 42.949732], [1.397497, 4.196379, 27.751698], [1.391985, 4.196357, 35.443722], [1.386473, 4.196335, 43.135746], [4.192219, 4.19643, 27.566384], [4.186707, 4.196408, 35.258408], [4.181195, 4.196386, 42.950432], [5.480314, 0.000403, 21.772119], [5.474802, 0.000381, 29.464143], [5.46929, 0.000359, 37.156167], [5.463778, 0.000337, 44.848191], [2.939399, 2.798329, 29.529092], [2.933887, 2.798307, 37.221116], [2.928375, 2.798285, 44.91314], [-0.001378, -5e-06, 23.812679], [-0.00689, -2.7e-05, 31.504703], [-0.012402, -4.9e-05, 39.196727], [2.797622, 2.798995, 23.812679], [2.79211, 2.798973, 31.504703], [2.786598, 2.798951, 39.196727], [2.799, 2.799, -0.0], [-0.004134, -1.6e-05, 27.658691], [-0.009646, -3.8e-05, 35.350715], [-0.015158, -6e-05, 43.042739], [2.794866, 2.798984, 27.658691], [2.789354, 2.798962, 35.350715], [2.783842, 2.79894, 43.042739], [2.791654, 5.597738, 25.819468], [2.786142, 5.597716, 33.511492], [2.78063, 5.597694, 41.203516], [0.003652, 2.798905, 25.820136], [-0.00186, 2.798883, 33.51216], [-0.007372, 2.798861, 41.204184], [2.80359, 0.000252, 21.805891], [2.798078, 0.00023, 29.497915], [2.792566, 0.000208, 37.189939], [2.787054, 0.000186, 44.881963], [5.58608, 2.799063, 29.497246], [5.580568, 2.799041, 37.18927], [5.575056, 2.799019, 44.881294]]}, "structure_after_relaxing_A": {"symbols": ["O", "O", "O", "O", "O", "O", "O", "O", "O", "O", "O", "O", "O", "O", "O", "O", "O", "O", "O", "O", "O", "O", "O", "O", "O", "O", "O", "O", "O", "O", "O", "O", "O", "Ta", "Ta", "Ta", "Ta", "Ta", "Ta", "Ta", "Ta", "Ta", "Ta", "Ta", "K", "K", "K", "Ag", "Ag", "Ag", "K", "K", "Ag", "Ag", "Ag", "O", "O", "O", "O", "O", "O", "O", "O", "O", "O", "O", "O", "O", "O", "O", "O", "O", "O", "O", "O", "O", "O", "O", "O", "O", "O", "O", "O", "O", "O", "O", "O", "O", "O", "O", "O", "O", "O", "O", "Zr", "Zr", "Zr", "Ge", "Ge", "Ge", "Ge", "Ge", "Ge", "Ge", "Ge", "Ge", "Ge", "Sr", "Sr", "Sr", "Sr", "Sr", "Sr", "Sr", "Sr", "Sr", "Sr", "Sr", "Sr", "Sr"], "cell": [[5.598, 0.0, 0.0], [0.0, 5.598, 0.0], [-0.017914, -7.2e-05, 46.888751]], "positions": [[1.406449, 1.419159, 46.807562], [1.400765, 1.398228, 7.957234], [1.390944, 1.407617, 15.852813], [4.196732, 1.397726, 7.959848], [4.189446, 1.396466, 15.923931], [1.42544, 4.179761, -0.080712], [1.401268, 4.200274, 7.959914], [1.405706, 4.212917, 15.909207], [4.197235, 4.199772, 7.962528], [4.202123, 4.197095, 15.968996], [0.024089, 0.000794, 1.986244], [0.00146, 0.002152, 9.949851], [0.074113, 0.096045, 17.88742], [2.765273, 2.798441, 1.92132], [2.796919, 2.797313, 9.949851], [2.682738, 2.746253, 17.913812], [1.39803, 1.394807, 3.970525], [1.400765, 1.398228, 11.942468], [1.330175, 1.475723, 20.061243], [4.197272, 1.395248, 3.945501], [4.196732, 1.397726, 11.939854], [4.059052, 1.223217, 19.90461], [1.397923, 4.202971, 3.969132], [1.401268, 4.200274, 11.939789], [1.58779, 4.347746, 19.955134], [4.197209, 4.202694, 3.944129], [4.197235, 4.199772, 11.937175], [4.366883, 4.034681, 19.692603], [-0.008317, 5.596274, 5.967937], [-0.00146, 5.595848, 13.929792], [2.807954, 2.800055, 5.945554], [2.801081, 2.800687, 13.929792], [2.980415, 2.887725, 21.874874], [-0.000427, 7.6e-05, 0.068426], [0.0, 0.0, 7.959881], [0.015037, -0.01097, 15.894959], [2.799, 2.799, 7.959881], [2.802244, 2.779457, 15.933155], [0.000207, 8.6e-05, 4.003306], [0.0, 0.0, 11.939822], [0.011161, 0.010483, 19.847767], [2.796002, 2.799202, 3.905158], [2.799, 2.799, 11.939822], [2.833004, 2.819224, 19.934496], [2.80017, 5.597982, 1.948778], [2.79897, 5.597958, 9.949851], [2.814484, 5.586988, 17.873036], [0.001326, 2.799038, 1.913714], [1.6e-05, 2.798903, 9.949851], [0.033191, 2.78874, 17.886469], [2.798969, 9.4e-05, 5.954722], [2.79903, 4.2e-05, 13.929792], [-0.003543, 2.798962, 5.941705], [-1.6e-05, 2.799097, 13.929792], [0.003814, 2.806639, 22.048375], [1.447011, 1.50507, 23.69052], [1.461347, 1.469551, 31.422266], [1.458405, 1.469151, 39.145558], [4.070413, 1.419745, 23.915969], [4.120473, 1.467154, 31.587722], [4.116367, 1.468839, 39.28834], [4.184007, 1.422424, -0.021072], [1.533372, 4.196452, 23.819706], [1.463747, 4.130792, 31.421685], [1.458792, 4.129113, 39.145178], [4.138205, 4.125376, 24.023836], [4.122873, 4.128395, 31.58714], [4.11674, 4.128614, 39.288041], [4.185338, 4.174234, -0.020219], [0.13101, 5.651834, 25.871531], [0.109418, 5.597564, 33.545264], [0.064936, 5.597819, 41.274668], [2.62504, 2.724755, 25.814974], [2.644821, 2.799617, 33.480314], [2.67681, 2.798944, 41.213399], [1.402683, 1.396787, 27.810824], [1.392001, 1.401515, 35.443022], [1.382845, 1.399991, 43.151184], [4.196021, 1.404553, 27.604336], [4.186723, 1.401567, 35.257708], [4.17923, 1.400149, 43.038683], [1.394655, 4.189458, 27.745997], [1.391985, 4.196357, 35.443722], [1.382886, 4.197887, 43.151029], [4.187885, 4.192713, 27.550149], [4.186707, 4.196408, 35.258408], [4.179275, 4.197582, 43.038489], [5.440217, -0.15289, 21.781637], [5.46812, -0.02667, 29.471175], [5.46929, 0.000359, 37.156167], [5.521874, -0.000373, 44.930993], [2.94628, 2.824419, 29.542796], [2.933887, 2.798307, 37.221116], [2.85566, 2.799243, 44.976979], [-0.006292, -0.003648, 23.825247], [-0.00689, -2.7e-05, 31.504703], [-0.014315, -3.2e-05, 39.216303], [2.80526, 2.812626, 23.87546], [2.79211, 2.798973, 31.504703], [2.789506, 2.79892, 39.209379], [2.799913, 2.798945, 0.028953], [-0.002254, 0.004379, 27.669818], [-0.009646, -3.8e-05, 35.350715], [-0.009003, -0.000121, 43.099995], [2.79179, 2.788825, 27.679681], [2.789354, 2.798962, 35.350715], [2.774893, 2.79898, 43.086601], [2.788666, 5.597013, 25.855529], [2.786142, 5.597716, 33.511492], [2.784636, 5.597952, 41.244799], [0.002311, 2.795204, 25.829366], [-0.00186, 2.798883, 33.51216], [-0.014248, 2.798893, 41.248348], [2.798476, 0.031522, 21.967243], [2.800868, -0.01183, 29.510895], [2.792566, 0.000208, 37.189939], [2.790402, -7.9e-05, 44.942795], [5.58316, 2.80359, 29.505306], [5.580568, 2.799041, 37.18927], [5.570664, 2.798982, 44.956055]]}}, "run_times": ["r²SCAN relaxation of a strained layer in the DFT code, 4 runs (20 atoms): 35 to 60 s each on 16 vCPUs (AMD EPYC, Intel Xeon).", "r²SCAN bands and permittivity of a strained layer in the DFT code, 2 runs (20 atoms): 75 to 146 s each on 16 vCPUs (AMD EPYC, Intel Xeon).", "r²SCAN, HSE06, dielectric-dependent hybrid and spin–orbit levels of a strained layer in the DFT code, 2 runs (20 atoms): 121 to 135 s each on 16 vCPUs (AMD EPYC).", "r²SCAN relaxation of the superlattice (120 atoms): 344 s on 16 vCPUs (Intel Xeon)."]}